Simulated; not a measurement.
{"formula": "Ba4NpTa3O12", "space_group": "Im-3m", "property": "altermagnetism and spin splitting", "method": {"name": "r²SCAN+U (U = 1 eV on Np)", "program": "dft", "known_error": "Its classing of a given order agreed with a second analysis for all 137 antiferromagnets in our tests, so it is as sure as the calculated order and structure."}, "notes": ["These values belong to the calculated collinear order, which may well not be the real one, and another order would have others.", "In the calculated order, spins are opposed in half of the Np–Np pairs at 7.25 Å and in 2/3 at 8.37 Å. The real crystal's pattern can be another.", "The values leave out spin–orbit coupling.", "The remaining notes are on the crystal's structure and ground state.", "The moments on neptunium are the spins alone, without the orbital moment, which opposes the spin and is usually as large or larger. The real moments on neptunium, and their order, may be quite different, or they may vanish.", "r²SCAN+U can choose the wrong magnetic order, or give one to a crystal that really has none."], "caution": "The crystal's structure or ground state is in some doubt; see the notes after the results.", "structure": {"cell": {"a": 8.369}, "sites": [["Ba", "8c", 0.25, 0.25, 0.25], ["Np", "2a", 0, 0, 0], ["Ta", "6b", 0, 0.5, 0.5], ["O", "12d", 0.25, 0, 0.5], ["O", "12e", 0.2636, 0, 0]], "relaxed_in": "r²SCAN+U (U = 1 eV on Np)", "starting_structure": "a calculated one from the Alexandria database"}, "values": {"is_altermagnet": false, "largest_spin_moment_within_a_sphere_μB": 2.65}, "ground_state": {"method": "r²SCAN+U", "program": "dft", "energy_above_hull_meV_per_atom": 79, "magnetic_order": "antiferromagnetic"}, "notes_on_the_results": {"notes": ["It isn't an altermagnet, since a translation takes one spin's atoms to the other's, which makes the two spins' bands the same at every k-point. None of the orders that were searched is one.", "The remaining notes are on the crystal's structure and ground state.", "The ground state's Fermi level lies about 0.8 eV above a gap of about 1.5 eV, with 6 electrons between them for every 40 atoms.", "The crystal comes out as a metal with its U, which suits insulators: a U favours moments, and an order of charges or orbitals that would open a gap can be missed."]}}